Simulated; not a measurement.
{"formula": "C8H36N4O16P4", "space_group": "P-1", "property": "Bader charges", "method": {"name": "r²SCAN+rVV10, with Bader's analysis of the density", "program": "our DFT code", "known_error": "In our tests on over 100 crystals, our DFT code's and VASP's mean charges of an element differed by 0.01 e in the median, and by about 0.3 e at most, in perchlorates, where our DFT code's match a calculation with all the electrons."}, "notes": ["Sites are numbered by element in the order of the structure's list, and are given only where an element's atoms differ by 0.05 e or more.", "A Bader charge is not an oxidation state: in a salt it's usually smaller, and in an alloy it also counts how the atoms share the space.", "Our own script averages the atoms' charges, and gives any maximum of the density on a bond between two like atoms of a non-metal or metalloid to those atoms.", "The remaining notes are on the crystal's structure and ground state.", "In a crystal of molecules, the gap in r²SCAN+rVV10 was typically 35 to 45% narrower than by G₀W₀ in our tests."], "structure": {"cell": {"a": 5.657, "b": 9.749, "c": 11.252, "alpha": 113.44, "beta": 95.22, "gamma": 92.23}, "sites": [["C", "2i", 0.064, 0.0727, 0.4164], ["C", "2i", 0.1034, 0.0684, 0.6349], ["C", "2i", 0.251, 0.7609, 0.0263], ["C", "2i", 0.2533, 0.6909, 0.8783], ["H", "2i", -0.0143, 0.6242, 0.7137], ["H", "2i", 0.0156, 0.1439, 0.3656], ["H", "2i", 0.0869, 0.2367, 0.1527], ["H", "2i", 0.0845, 0.1364, 0.7366], ["H", "2i", 0.1032, 0.4076, 0.1623], ["H", "2i", 0.129, 0.8082, 0.4332], ["H", "2i", 0.16, 0.2575, 0.5957], ["H", "2i", 0.1443, 0.6884, 0.0576], ["H", "2i", 0.1785, 0.8704, 0.0575], ["H", "2i", 0.2417, 0.4666, 0.5239], ["H", "2i", 0.2489, 0.0473, 0.4057], ["H", "2i", 0.2889, 0.0428, 0.6272], ["H", "2i", 0.2777, 0.4385, 0.9784], ["H", "2i", 0.2903, 0.03, 0.9524], ["H", "2i", 0.3665, 0.3857, 0.4001], ["H", "2i", 0.4072, 0.7719, 0.5419], ["H", "2i", 0.4319, 0.7768, 0.075], ["H", "2i", 0.4661, 0.6927, 0.3995], ["P", "2i", 0.3735, 0.5055, 0.8242], ["P", "2i", 0.4166, 0.8191, 0.8233], ["O", "2i", 0.2246, 0.4368, 0.4301], ["O", "2i", 0.2177, 0.4167, 0.8842], ["O", "2i", 0.2571, 0.9564, 0.8576], ["O", "2i", 0.3182, 0.4291, 0.6783], ["O", "2i", 0.3413, 0.1348, 0.0975], ["O", "2i", 0.3684, 0.4744, 0.1206], ["O", "2i", 0.4066, 0.7852, 0.4592], ["O", "2i", 0.4091, 0.7435, 0.6781], ["N", "2i", 0.0022, 0.666, 0.8147], ["N", "2i", 0.0475, 0.159, 0.5579]], "relaxed_in": "r²SCAN+rVV10", "starting_structure": "a measured one from the Crystallography Open Database"}, "values": {"mean_charges_e": {"C": -0.08, "H": 0.39, "P": 3.65, "O": -1.45, "N": -1.16}, "charges_of_unlike_sites_e": {"C1": 0.29, "C2": 0.29, "C3": -0.05, "C4": -0.85, "H1": 0.52, "H2": 0.1, "H3": 0.51, "H4": 0.1, "H5": 0.51, "H6": 0.53, "H7": 0.52, "H8": 0.06, "H9": 0.05, "H10": 0.63, "H11": 0.08, "H12": 0.07, "H13": 0.67, "H14": 0.67, "H15": 0.62, "H16": 0.64, "H17": 0.05, "H18": 0.63, "O1": -1.25, "O2": -1.48, "O3": -1.48, "O4": -1.54, "O5": -1.53, "O6": -1.53, "O7": -1.27, "O8": -1.55}, "mean_basin_volumes_Å3": {"C": 8.7, "H": 3.7, "P": 3.4, "O": 17.9, "N": 11.5}}, "ground_state": {"method": "r²SCAN+rVV10", "program": "our DFT code", "energy_above_hull_meV_per_atom": 101, "magnetic_order": "none"}, "notes_on_the_results": {"notes": ["The basins leave out 3% of the cell, where the density is under 0.001 electrons per bohr³."]}, "run_times": {"this_property": ["Our DFT code, r²SCAN+rVV10 single point with Bader charges (68 atoms, 72 k-points): 66 s on 16 vCPUs (Intel Xeon)."]}}